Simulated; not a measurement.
{"material": "amorphous SiO₂/largely crystalline HfO₂ with an oxide layer of P, at 3.6×10¹⁴ cations/cm²", "family": "thinner and thicker dipole layers between amorphous silica and largely crystalline hafnia", "design": {"dopant": "P", "codopant": null, "share": 50, "cations": 4}, "added_cations_1e14_per_cm2": {"P": 3.63}, "method": "Learned potentials made this structure. NEP89 quenched the two films, and PET-MAD relaxed them, and then, with every mass set to 25 u, melted the middle of the stack at 5000 K, held it at 3200 K for 4.5 ps, cooled it to 1400 K in 9 ps and then to 100 K, and relaxed it. r²SCAN at 500 eV (PAW, Γ point, dipole correction) then relaxed it for up to 12 steps, towards 0.12 eV/Å. Atoms tagged 0 stayed where the potentials put them, and those tagged 2 moved as one body. The undoped stacks' and crystalline oxides' values were calculated beforehand in the DFT code, with the same PAW files. A threshold shift is the vacuum step of a blank, which is the same stack with a layer of HfO₂, less this stack's. In trials with P alone, at eight cations a cell, no chain of bonds joined the silica to the hafnia in 3 of 16 cells. The shift of such a cell is that of two separate faces with the oxide between them, and not of a bonded gate stack. The blank's layer has as many cations as this one. What HSE06 adds to the blank is taken from a blank with eight. No cell was tested for whether bonds still join the silica to the hafnia.", "check_against_measurements": "At this dose the method failed its check. With La, Al and Y, mean shifts from the blank were 0.165 V off, where predicting no shift gives 0.166, though the three came out in the measured order. From the stack with no layer, which wasn't the check's zero, they were 0.05 V off. The measured values were interpolated or scaled from other doses, and the other elements and quantities are unchecked at this one. No measured shift was compared for P.", "limits": "There is no silicon channel, gate metal or fixed charge, and the layer was put at the interface by hand. The potentials have no explicit long-range electrostatics. PET-MAD's energies favour large dipoles more than r²SCAN's do, so it probably exaggerates differences between layers. The slab's free faces can set its gap. The melt's height is fixed by an assumed volume for each oxide, which the added thickness mostly repeats.", "note": "This is one small glass. Its step scatters from glass to glass by 0.6 to 1.2 V, depending on the layer, so only the mean of many is a prediction. A state's shares are as the DFT code divides it among the atoms, and another division would give other shares.", "zero_of_the_shifts": "The blank only adds HfO₂ to HfO₂, which should shift nothing, yet its vacuum step lies 0.21 ± 0.05 V from that of the stack with no layer, for an unknown cause. So the zero of these shifts is unsure by about that much, and those from the blank were mostly more negative than the measured ones.", "threshold_shift_of_all_cells_V": {"mean": -0.43, "standard_error": 0.091, "cells": 123, "mean_from_the_stack_with_no_layer": -0.207}, "r2SCAN": {"vacuum_step_hafnia_less_silica_eV": -1.041, "slab_gap_eV": 4.352, "highest_filled_state_shares": {"O": 0.95, "Si": 0.0, "Hf": 0.05, "P": 0.0}, "lowest_empty_state_shares": {"O": 0.44, "Si": 0.0, "Hf": 0.56, "P": 0.0}, "threshold_shift_V": 0.055, "largest_force_left_eV_per_angstrom": 0.552, "dopants": {"P": {"effective_coordination_number": 3.91, "oxygen_bond_angstrom": 1.538, "share_of_its_oxygens_on_Si": 0.25, "share_of_its_oxygens_on_Hf": 0.62}}, "Si_O_Si_bridges": 45, "oxygens_on_one_Si": 6, "O_O_bonds": 0}, "structure_from_the_learned_potentials": {"cell_angstrom": [10.5, 10.5, 29.0], "elements": "O O Si O O O O O O Si Si O Si Si Si O O O Si O O O Si O O O Si Si O O Si O O O Si O Si O O Si O O O O O Si O Si O Si Si O O Si Si Si O O O O O Si O O O O Si Si O O O O Hf Hf O Hf O O Hf O Hf O O Hf Hf O Hf O Hf O O O O O O Hf O O O O O Hf O Hf O O Hf Hf O O Hf O O O O O O O O O Hf O O O O Hf O O Hf Hf Hf O O Hf O Hf Hf O O O O O Hf O O O O O P P O O O P P O O O", "tags": "10000100011111010100010000011110100100011101110110011100100100010010101011121212111122212122221111112211112121212221212212112212111122222222112211111111111111", "positions_angstrom": [[5.582, 4.645, 10.384], [2.27, 1.735, 8.594], [4.449, 5.534, 6.396], [8.019, 7.15, 5.404], [8.524, 3.012, 6.628], [0.034, 4.894, 10.755], [5.318, 6.712, 5.656], [0.569, 9.319, 8.844], [6.514, 10.289, 7.894], [2.957, 0.782, 9.678], [2.463, 7.626, 12.197], [5.789, 8.827, 9.97], [0.667, 1.383, 11.711], [10.364, 9.266, 13.237], [6.81, 8.898, 8.712], [6.574, 4.268, 12.77], [5.598, 1.404, 6.031], [8.333, 9.028, 9.332], [6.651, 0.181, 6.296], [6.735, 7.722, 7.602], [9.37, 0.597, 8.048], [3.926, 2.526, 12.12], [8.494, 4.187, 7.741], [1.124, 5.967, 8.52], [9.398, 8.479, 7.095], [2.342, 7.92, 7.373], [1.857, 1.486, 7.006], [9.614, 3.611, 10.366], [4.448, 1.278, 10.019], [3.031, 6.931, 13.612], [6.937, 4.894, 11.304], [7.057, 4.287, 8.441], [7.483, 6.414, 11.42], [2.818, 5.676, 6.302], [5.484, 4.293, 8.786], [1.38, 2.642, 12.484], [4.62, 2.615, 6.529], [8.17, 0.663, 5.859], [8.886, 5.684, 7.325], [5.256, 8.985, 11.507], [1.259, 8.539, 12.758], [6.427, 8.489, 12.482], [1.88, 10.378, 6.774], [3.816, 8.249, 11.599], [10.097, 2.132, 10.771], [1.403, 5.444, 10.083], [4.791, 5.529, 7.992], [2.64, 3.442, 11.856], [4.908, 10.451, 12.114], [1.972, 9.331, 8.008], [1.638, 6.504, 7.053], [8.136, 3.941, 10.846], [10.417, 0.232, 12.529], [7.691, 7.501, 12.66], [9.27, 1.555, 6.724], [6.573, 7.714, 5.982], [1.904, 6.678, 11.007], [0.367, 1.914, 6.447], [4.869, 4.063, 5.797], [6.476, 1.98, 11.742], [4.868, 2.918, 8.13], [9.285, 6.987, 6.442], [3.149, 9.836, 9.0], [7.491, 6.675, 14.004], [9.59, 3.572, 8.769], [6.321, 9.27, 5.509], [4.956, 1.44, 11.538], [9.541, 9.507, 8.351], [1.936, 0.701, 10.93], [3.066, 2.214, 6.209], [2.415, 4.139, 10.371], [0.346, 6.641, 6.051], [4.924, 4.732, 19.465], [8.237, 4.907, 19.365], [10.345, 0.548, 19.944], [3.137, 0.707, 22.059], [6.414, 0.676, 19.87], [8.387, 9.798, 21.58], [1.204, 9.865, 19.425], [6.635, 7.393, 23.593], [10.266, 10.364, 16.662], [8.483, 0.074, 17.67], [10.204, 5.272, 19.901], [7.335, 1.676, 18.375], [10.136, 5.954, 22.07], [3.133, 4.58, 23.544], [8.39, 3.29, 23.166], [3.156, 8.267, 18.828], [4.888, 8.541, 23.164], [6.383, 8.556, 19.075], [1.388, 7.07, 21.778], [4.885, 1.825, 21.773], [4.887, 7.072, 21.775], [3.134, 9.831, 23.527], [7.504, 8.28, 16.475], [4.932, 9.804, 19.422], [1.054, 2.972, 18.28], [1.921, 5.116, 14.924], [9.096, 8.365, 12.706], [3.387, 3.3, 19.299], [10.135, 7.392, 23.593], [3.137, 5.954, 22.07], [9.837, 6.83, 15.503], [1.613, 4.552, 19.578], [4.622, 0.435, 17.856], [3.806, 2.899, 16.608], [6.636, 5.957, 22.067], [3.13, 1.693, 17.999], [10.14, 2.14, 23.587], [2.951, 4.74, 12.745], [8.387, 8.544, 23.165], [8.464, 6.453, 18.108], [8.392, 4.549, 21.587], [1.391, 1.824, 21.768], [1.382, 9.796, 21.58], [6.603, 3.516, 19.131], [6.639, 9.836, 23.536], [3.179, 5.696, 20.093], [4.892, 9.797, 21.581], [10.141, 4.582, 23.544], [0.911, 6.151, 16.246], [3.137, 2.137, 23.593], [6.568, 5.86, 19.992], [10.176, 1.94, 16.422], [4.882, 4.546, 21.588], [4.886, 3.29, 23.168], [6.552, 2.088, 16.734], [6.637, 4.583, 23.538], [8.14, 8.509, 18.256], [5.511, 3.47, 15.767], [7.898, 6.454, 15.892], [1.558, 0.337, 17.58], [8.385, 7.073, 21.776], [10.139, 0.705, 22.06], [6.637, 2.143, 23.589], [1.387, 8.54, 23.164], [6.637, 0.707, 22.061], [3.139, 7.39, 23.596], [10.136, 9.834, 23.535], [8.388, 1.824, 21.773], [10.332, 4.461, 16.758], [3.008, 0.404, 19.881], [1.389, 3.289, 23.166], [1.387, 4.545, 21.585], [8.356, 2.503, 13.411], [9.027, 3.083, 18.352], [5.881, 2.392, 14.115], [4.435, 5.104, 14.747], [3.157, 5.456, 14.078], [3.077, 7.044, 17.892], [6.771, 4.882, 16.361], [10.348, 9.59, 14.846], [1.747, 6.123, 18.199], [6.957, 2.74, 13.067], [10.278, 3.082, 17.4], [4.312, 6.134, 17.924], [2.6, 7.435, 16.479], [10.384, 8.851, 18.087]]}, "structure_after_r2SCAN": {"cell_angstrom": [10.5, 10.5, 29.0], "elements": "O O Si O O O O O O Si Si O Si Si Si O O O Si O O O Si O O O Si Si O O Si O O O Si O Si O O Si O O O O O Si O Si O Si Si O O Si Si Si O O O O O Si O O O O Si Si O O O O Hf Hf O Hf O O Hf O Hf O O Hf Hf O Hf O Hf O O O O O O Hf O O O O O Hf O Hf O O Hf Hf O O Hf O O O O O O O O O Hf O O O O Hf O O Hf Hf Hf O O Hf O Hf Hf O O O O O Hf O O O O O P P O O O P P O O O", "tags": "10000100011111010100010000011110100100011101110110011100100100010010101011121212111122212122221111112211112121212221212212112212111122222222112211111111111111", "positions_angstrom": [[5.592, 4.661, 10.375], [2.27, 1.735, 8.594], [4.449, 5.534, 6.396], [8.019, 7.15, 5.404], [8.524, 3.012, 6.628], [0.021, 4.897, 10.75], [5.318, 6.712, 5.656], [0.569, 9.319, 8.844], [6.514, 10.289, 7.894], [2.954, 0.781, 9.686], [2.432, 7.638, 12.232], [5.804, 8.792, 9.986], [0.68, 1.419, 11.76], [10.349, 9.291, 13.309], [6.81, 8.898, 8.712], [6.493, 4.342, 12.773], [5.598, 1.404, 6.031], [8.332, 9.031, 9.328], [6.651, 0.181, 6.296], [6.735, 7.722, 7.602], [9.37, 0.597, 8.048], [3.874, 2.459, 12.066], [8.494, 4.187, 7.741], [1.124, 5.967, 8.52], [9.398, 8.479, 7.095], [2.342, 7.92, 7.373], [1.857, 1.486, 7.006], [9.601, 3.61, 10.373], [4.47, 1.238, 10.001], [3.002, 6.91, 13.629], [6.941, 4.912, 11.314], [7.057, 4.287, 8.441], [7.527, 6.415, 11.458], [2.818, 5.676, 6.302], [5.484, 4.293, 8.786], [1.38, 2.714, 12.488], [4.62, 2.615, 6.529], [8.17, 0.663, 5.859], [8.886, 5.684, 7.325], [5.256, 8.94, 11.527], [1.237, 8.555, 12.807], [6.388, 8.411, 12.533], [1.88, 10.378, 6.774], [3.784, 8.26, 11.623], [10.086, 2.138, 10.815], [1.388, 5.464, 10.091], [4.791, 5.529, 7.992], [2.661, 3.469, 11.838], [4.96, 10.429, 12.101], [1.972, 9.331, 8.008], [1.638, 6.504, 7.053], [8.128, 3.93, 10.878], [10.472, 0.287, 12.651], [7.708, 7.491, 12.716], [9.27, 1.555, 6.724], [6.573, 7.714, 5.982], [1.858, 6.693, 11.041], [0.367, 1.914, 6.447], [4.869, 4.063, 5.797], [6.438, 2.029, 11.814], [4.868, 2.918, 8.13], [9.285, 6.987, 6.442], [3.149, 9.836, 9.0], [7.595, 6.661, 14.07], [9.59, 3.572, 8.769], [6.321, 9.27, 5.509], [4.962, 1.418, 11.525], [9.541, 9.507, 8.351], [1.922, 0.728, 10.936], [3.066, 2.214, 6.209], [2.418, 4.175, 10.363], [0.346, 6.641, 6.051], [4.734, 4.458, 19.67], [8.056, 4.626, 19.5], [10.211, 0.296, 20.141], [2.965, 0.396, 22.26], [6.323, 0.349, 20.137], [8.215, 9.488, 21.782], [1.031, 9.601, 19.596], [6.464, 7.082, 23.795], [10.08, 10.123, 16.824], [8.234, -0.155, 17.808], [10.007, 4.995, 20.071], [6.875, 1.358, 18.374], [9.965, 5.643, 22.272], [2.961, 4.269, 23.745], [8.218, 2.979, 23.368], [2.972, 7.953, 18.926], [4.716, 8.23, 23.366], [6.152, 8.291, 19.181], [1.216, 6.76, 21.979], [4.714, 1.514, 21.975], [4.716, 6.762, 21.977], [2.963, 9.52, 23.728], [7.356, 8.047, 16.609], [4.821, 9.609, 19.673], [0.801, 2.734, 18.441], [1.647, 5.095, 14.661], [9.074, 8.424, 12.725], [3.163, 3.018, 19.482], [9.964, 7.082, 23.794], [2.965, 5.643, 22.272], [9.798, 6.698, 15.807], [1.404, 4.273, 19.765], [4.753, 0.508, 18.192], [3.61, 2.692, 16.769], [6.464, 5.646, 22.269], [2.989, 1.489, 18.169], [9.969, 1.829, 23.788], [3.12, 4.734, 12.718], [8.215, 8.233, 23.367], [8.261, 6.197, 18.278], [8.22, 4.238, 21.789], [1.219, 1.513, 21.97], [1.211, 9.485, 21.781], [6.336, 3.228, 19.182], [6.467, 9.525, 23.738], [2.974, 5.414, 20.284], [4.72, 9.486, 21.782], [9.97, 4.272, 23.746], [0.804, 5.782, 16.322], [2.965, 1.826, 23.795], [6.387, 5.541, 20.186], [9.988, 1.653, 16.579], [4.711, 4.236, 21.789], [4.714, 2.979, 23.37], [6.365, 1.91, 16.659], [6.466, 4.272, 23.74], [7.936, 8.261, 18.408], [5.316, 3.367, 15.887], [7.823, 6.272, 15.97], [1.403, 0.096, 17.75], [8.214, 6.762, 21.978], [9.967, 0.394, 22.262], [6.465, 1.832, 23.791], [1.215, 8.229, 23.366], [6.465, 0.396, 22.263], [2.968, 7.08, 23.798], [9.964, 9.523, 23.737], [8.216, 1.513, 21.975], [10.15, 4.152, 16.798], [2.875, 0.095, 20.021], [1.218, 2.978, 23.368], [1.215, 4.234, 21.787], [8.184, 2.593, 13.598], [8.745, 2.84, 18.412], [5.66, 2.512, 14.116], [4.164, 5.035, 14.973], [3.039, 5.428, 14.082], [2.92, 6.714, 18.026], [6.638, 4.74, 16.378], [10.278, 9.507, 14.934], [1.598, 5.775, 18.31], [6.816, 2.83, 13.15], [10.036, 2.817, 17.536], [4.151, 5.796, 18.101], [2.486, 7.058, 16.589], [10.166, 8.649, 18.285]]}, "run_times": ["melt and quench of 2 cells with the learned potential PET-MAD, 64 runs (158 atoms): 2,179 to 6,415 s each on 4 vCPUs (AMD EPYC, Intel Xeon).", "r²SCAN relaxation, 128 runs (158 atoms): 103 to 735 s each on 16 vCPUs (AMD EPYC, Intel Xeon).", "HSE06 single point, 4 runs (158 atoms): 361 to 470 s each on 16 vCPUs (AMD EPYC)."]}